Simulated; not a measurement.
{"formula": "KYW2O8", "space_group": "C2/c", "property": "phonon spectrum", "method": {"name": "harmonic phonons by finite displacements in r²SCAN", "program": "The DFT code for the forces and phonopy 4.13 for the interpolation, with our own scripts for the force constants and sums", "known_error": "In our tests of r²SCAN on insulators without moments, the highest optical frequency at Γ, without any longitudinal shift, was typically 1.3% from the measured one (91 crystals) and the entropy at 298 K 1.2% (62), with nine in ten within about 6 and 4%, but one soft polar mode was 30% too low."}, "notes": ["The force constants are from frozen waves at 6 distinct wavevectors, on a superlattice that is at least 14 Å across.", "The LO–TO splitting is from Born charges and ε∞ found by perturbation theory with r²SCAN.", "The optical frequencies at Γ are without the shift of the longitudinal modes.", "The sums over the modes are given whether or not the crystal survives to each temperature, and leave out anharmonicity and thermal expansion.", "An instability between the calculated wavevectors could be missed, as could a weak one to a uniform strain.", "The Debye temperature is that of a Debye spectrum with the same mean frequency, and can lie far from the usual one, which rests on the sound waves.", "The dispersion's lines are in the reciprocal axes of the conventional cell, and run from Γ up to the wave that doubles the primitive cell. A point with * is interpolated, which is least sure for the lowest branches, and can make a real mode imaginary. At ζ = 0 the longitudinal modes have their shift for that direction.", "Wavevectors q are in the reciprocal axes of the conventional cell. After ≡ comes the shortest equivalent one.", "The values leave out spin–orbit coupling.", "The remaining notes are on the crystal's structure and ground state.", "In a wide-gap oxide of Ti, V, Nb, Ta, Mo or W, the gap in r²SCAN is typically 0 to 15% below the measured edge of absorption, by our tests."], "caution": "The crystal's structure or ground state is in some doubt; see the notes after the results.", "structure": {"cell": {"a": 10.662, "b": 10.365, "c": 7.551, "beta": 130.82}, "sites": [["K", "4e", 0, 0.2009, 0.25], ["Y", "4e", 0, 0.7722, 0.25], ["W", "8f", 0.1966, 0.5007, 0.736], ["O", "8f", 0.0236, 0.3919, 0.9707], ["O", "8f", 0.126, 0.0812, 0.6881], ["O", "8f", 0.1912, 0.4245, 0.4435], ["O", "8f", 0.2253, 0.1573, 0.126]], "relaxed_in": "r²SCAN", "starting_structure": "a calculated one from the Materials Project"}, "values": {"has_imaginary_modes": false, "highest_frequency_cm-1": 949, "optical_frequencies_at_gamma_cm-1": [80, 86, 101, 107, 108, 109, 109, 117, 119, 121, 131, 146, 151, 152, 152, 156, 162, 177, 178, 179, 200, 213, 217, 223, 223, 233, 234, 262, 264, 278, 282, 285, 295, 301, 304, 316, 324, 342, 347, 351, 368, 374, 375, 396, 406, 414, 417, 430, 434, 444, 455, 524, 528, 603, 621, 677, 681, 734, 752, 763, 768, 772, 772, 809, 835, 882, 911, 927, 940], "highest_longitudinal_frequency_at_gamma_cm-1": 945, "frequencies_at_zone_boundary_cm-1": {"q = (1, 0, 0) ≡ (0, 1, 0)": [36, 54, 76, 87, 97, 98, 100, 113, 114, 117, 120, 125, 129, 142, 144, 161, 162, 163, 173, 173, 180, 184, 189, 189, 194, 195, 214, 219, 235, 259, 259, 260, 266, 289, 301, 307, 309, 316, 319, 319, 341, 350, 353, 374, 378, 384, 394, 399, 413, 426, 430, 432, 436, 444, 526, 529, 618, 633, 668, 709, 728, 739, 740, 757, 785, 807, 812, 883, 887, 931, 942, 944], "q = (1/2, 1/2, 0)": [52, 57, 64, 85, 95, 103, 105, 107, 111, 112, 123, 123, 129, 135, 136, 148, 150, 156, 162, 172, 176, 188, 194, 201, 202, 207, 212, 221, 240, 242, 254, 262, 271, 282, 295, 296, 306, 315, 319, 323, 326, 338, 360, 373, 380, 391, 403, 411, 411, 426, 429, 434, 437, 456, 525, 529, 613, 674, 682, 689, 740, 740, 761, 767, 785, 786, 817, 857, 907, 917, 930, 949], "q = (1/2, 1/2, 1/2)": [56, 58, 72, 81, 88, 99, 101, 103, 109, 115, 117, 122, 130, 137, 145, 148, 151, 155, 156, 168, 184, 186, 194, 200, 208, 218, 220, 222, 233, 240, 245, 254, 270, 271, 286, 297, 299, 311, 313, 344, 348, 355, 370, 375, 382, 391, 404, 406, 412, 418, 418, 425, 450, 453, 525, 526, 611, 617, 682, 687, 737, 755, 771, 771, 796, 797, 831, 876, 907, 919, 925, 937], "q = (1, 0, 1/2)": [71, 71, 87, 87, 94, 94, 104, 104, 111, 111, 121, 121, 122, 122, 140, 140, 152, 152, 163, 163, 193, 193, 205, 205, 212, 212, 215, 215, 224, 224, 261, 261, 273, 273, 293, 293, 306, 306, 325, 325, 338, 338, 375, 375, 395, 395, 405, 405, 418, 418, 429, 429, 450, 450, 531, 531, 611, 611, 680, 680, 741, 741, 777, 777, 792, 792, 851, 851, 912, 912, 940, 940], "q = (0, 0, 1/2)": [77, 77, 82, 82, 89, 89, 99, 99, 110, 110, 119, 119, 131, 131, 137, 137, 160, 160, 168, 168, 188, 188, 197, 197, 204, 204, 223, 223, 230, 230, 245, 245, 271, 271, 282, 282, 301, 301, 328, 328, 343, 343, 365, 365, 399, 399, 405, 405, 418, 418, 430, 430, 446, 446, 527, 527, 644, 644, 700, 700, 737, 737, 772, 772, 796, 796, 841, 841, 909, 909, 930, 930]}, "dispersion_cm-1": {"(ζ, 0, 0)": {"ζ = 0": [0, 0, 0, 80, 86, 101, 107, 108, 109, 109, 117, 119, 121, 131, 146, 151, 152, 155, 162, 177, 178, 179, 186, 200, 214, 217, 223, 223, 233, 234, 262, 266, 278, 282, 285, 295, 301, 304, 316, 324, 342, 351, 351, 368, 375, 392, 396, 406, 414, 429, 434, 444, 446, 455, 524, 528, 621, 677, 681, 698, 735, 752, 763, 768, 772, 795, 809, 835, 911, 927, 929, 940], "ζ = 1/2*": [48, 55, 67, 86, 91, 99, 104, 106, 112, 116, 122, 123, 127, 136, 137, 145, 157, 161, 162, 170, 177, 183, 193, 200, 204, 207, 214, 219, 239, 246, 256, 264, 267, 281, 298, 300, 306, 307, 320, 323, 332, 334, 358, 373, 382, 386, 408, 411, 414, 427, 430, 436, 442, 448, 527, 530, 625, 661, 675, 704, 736, 745, 746, 759, 789, 791, 816, 857, 901, 929, 931, 946], "ζ = 1": [36, 54, 76, 87, 97, 98, 100, 113, 114, 117, 120, 125, 129, 142, 144, 161, 162, 163, 173, 173, 180, 184, 189, 189, 194, 195, 214, 219, 235, 259, 259, 260, 266, 289, 301, 307, 309, 316, 319, 319, 341, 350, 353, 374, 378, 384, 394, 399, 413, 426, 430, 432, 436, 444, 526, 529, 618, 633, 668, 709, 728, 739, 740, 757, 785, 807, 812, 883, 887, 931, 942, 944]}, "(0, ζ, 0)": {"ζ = 0": [0, 0, 0, 80, 86, 101, 107, 108, 109, 109, 117, 119, 121, 131, 146, 152, 152, 157, 159, 162, 178, 179, 179, 200, 213, 223, 223, 228, 234, 259, 262, 264, 278, 285, 293, 295, 301, 304, 316, 329, 342, 347, 351, 370, 374, 375, 397, 406, 414, 417, 430, 434, 444, 490, 524, 528, 603, 671, 677, 681, 734, 752, 763, 772, 772, 803, 809, 874, 882, 911, 940, 945], "ζ = 1/2*": [31, 43, 75, 82, 86, 98, 101, 105, 105, 115, 122, 127, 128, 132, 140, 156, 158, 160, 167, 172, 175, 177, 183, 194, 199, 208, 220, 227, 244, 248, 263, 265, 278, 282, 298, 299, 300, 313, 317, 331, 339, 348, 353, 370, 374, 382, 394, 401, 413, 425, 430, 432, 439, 466, 524, 528, 615, 638, 674, 701, 736, 747, 753, 767, 775, 805, 810, 879, 885, 919, 941, 945], "ζ = 1": [36, 54, 76, 87, 97, 98, 100, 113, 114, 117, 120, 125, 129, 142, 144, 161, 162, 163, 173, 173, 180, 184, 189, 189, 194, 195, 214, 219, 235, 259, 259, 260, 266, 289, 301, 307, 309, 316, 319, 319, 341, 350, 353, 374, 378, 384, 394, 399, 413, 426, 430, 432, 436, 444, 526, 529, 618, 633, 668, 709, 728, 739, 740, 757, 785, 807, 812, 883, 887, 931, 942, 944]}, "(0, 0, ζ)": {"ζ = 0": [0, 0, 0, 80, 86, 101, 107, 108, 109, 111, 117, 119, 121, 131, 146, 151, 152, 156, 162, 165, 177, 178, 179, 200, 215, 217, 223, 223, 233, 234, 262, 278, 280, 282, 285, 295, 301, 306, 316, 324, 342, 348, 351, 368, 375, 396, 406, 410, 414, 427, 434, 441, 444, 455, 524, 528, 621, 668, 677, 681, 752, 759, 763, 768, 772, 809, 818, 835, 907, 911, 927, 940], "ζ = 1/4*": [44, 45, 71, 79, 82, 101, 102, 105, 109, 112, 116, 116, 121, 130, 138, 145, 149, 164, 165, 174, 176, 182, 189, 204, 204, 214, 218, 224, 237, 237, 251, 258, 275, 283, 283, 289, 298, 301, 320, 327, 342, 349, 355, 371, 380, 402, 403, 410, 418, 425, 429, 436, 444, 450, 526, 527, 628, 659, 685, 691, 737, 760, 764, 774, 781, 805, 827, 839, 904, 919, 921, 938], "ζ = 1/2": [77, 77, 82, 82, 89, 89, 99, 99, 110, 110, 119, 119, 131, 131, 137, 137, 160, 160, 168, 168, 188, 188, 197, 197, 204, 204, 223, 223, 230, 230, 245, 245, 271, 271, 282, 282, 301, 301, 328, 328, 343, 343, 365, 365, 399, 399, 405, 405, 418, 418, 430, 430, 446, 446, 527, 527, 644, 644, 700, 700, 737, 737, 772, 772, 796, 796, 841, 841, 909, 909, 930, 930]}}, "density_of_states": {"bin_width_cm-1": 50, "percent_of_modes": [1, 7, 14, 10, 9, 8, 8, 6, 10, 1, 3, 0, 2, 3, 3, 5, 2, 2, 5]}, "mean_frequency_cm-1": 369, "mean_frequency_by_element_cm-1": {"K": 124, "Y": 184, "W": 202, "O": 465}, "debye_temperature_of_the_mean_frequency_K": 708, "widest_gap_cm-1": 70, "branch_groups": [{"branches": 54, "range_cm-1": [0, 490], "kinetic_energy_percent": {"O": 57, "W": 20, "K": 11, "Y": 11}}, {"branches": 2, "range_cm-1": [524, 532], "kinetic_energy_percent": {"O": 100}}, {"branches": 4, "range_cm-1": [602, 720], "kinetic_energy_percent": {"O": 94}}, {"branches": 12, "range_cm-1": [728, 949], "kinetic_energy_percent": {"O": 94}}], "zero_point_energy_meV_per_atom": 68.7, "vibrational_free_energy_meV_per_atom": {"50 K": 68, "100 K": 67, "200 K": 56, "298 K": 38, "600 K": -52, "1000 K": -226}, "vibrational_entropy_J_per_K_mol_atoms": {"50 K": 1.6, "100 K": 5.7, "200 K": 14.0, "298 K": 20.8, "600 K": 35.6, "1000 K": 47.6}, "isochoric_heat_capacity_J_per_K_mol_atoms": {"50 K": 3.5, "100 K": 8.7, "200 K": 15.3, "298 K": 18.8, "600 K": 22.8, "1000 K": 24.1}, "isochoric_specific_heat_at_298_K_J_per_g_K": 0.361, "mean_on_site_force_constant_N_per_m": {"K": 38, "Y": 210, "W": 826, "O": 260}, "rms_displacement_along_one_axis_at_298_K_Å": {"K": 0.122, "Y": 0.071, "W": 0.064, "O": 0.09}, "rms_displacement_along_one_axis_at_0_K_Å": {"K": 0.061, "Y": 0.035, "W": 0.028, "O": 0.057}, "rms_displacement_by_axis_at_298_K_Å": {"K": {"a": 0.128, "b": 0.12, "c": 0.129}, "Y": {"a": 0.081, "b": 0.064, "c": 0.069}, "W": {"a": 0.068, "b": 0.066, "c": 0.066}, "O": {"a": 0.094, "b": 0.09, "c": 0.091}}}, "measured": ["Measured: heat capacity 247.6 J/(mol K) (300 K)."], "ground_state": {"method": "r²SCAN", "program": "dft", "energy_above_hull_meV_per_atom": 0, "magnetic_order": "none"}, "notes_on_the_results": {"notes": ["The zone's boundary is listed only where a wave doubles the cell. The softest mode there has 63% of its kinetic energy on W, 20% on O and 17% on Y, and moves the atoms mostly along a. O moves furthest.", "The remaining notes are on the crystal's structure and ground state.", "Learned potentials relaxed some other structures of this formula and put them higher, and DFT didn't calculate them, so one may still be lower."]}, "run_times": {"this_property": ["r²SCAN single point (24 atoms, 4×4×4 k-mesh): 20 s on 4 vCPUs (AMD EPYC).", "r²SCAN single point, 167 runs: from 10 s (24 atoms, 4×4×4 k-mesh) to 36 s (48 atoms, 32 k-points) on 16 vCPUs, summing to 60 min.", "r²SCAN DFPT permittivity and Born charges with their ground state (24 atoms, 3×3×3 k-mesh, further k-points of its own for the field's response): 12 s on 16 vCPUs (AMD EPYC).", "phonopy, phonon spectrum and thermal properties from given force constants (24 atoms): 9 s on 4 vCPUs (AMD EPYC).", "phonopy, phonon density of states from given force constants (24 atoms): 5 s on 4 vCPUs (AMD EPYC).", "phonopy, phonon dispersion from given force constants (24 atoms): 2 s on 4 vCPUs (AMD EPYC).", "Together these used 16 vCPU-hours."]}}